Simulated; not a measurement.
{"subject": "Diffusion of one Pd adatom on bare β-Si₃N₄(0001)", "series": ["Adatoms on bare β-Si₃N₄(0001), in which the adatom changes", "Pd adatoms on bare faces of compounds and semiconductors, in which the substrate changes"], "substrate": "The cell has H₁₈N₆₀Si₄₅ and one adatom, in 13.16 × 13.16 Å at 120°, and is 22.8 Å high. The slab was cut from the bulk crystal, with five atomic planes. Its lowest layers are held at the bulk's places, and their cut bonds are capped with H. Its top was annealed with the learned potential PET-MAD-S 1.6, and r²SCAN+rVV10 then chose among several forms. Its lattice constants are r²SCAN+rVV10's. This is the cleaved face, whose threefold Si and twofold N atoms have states in the gap. The crystal's own narrow channels run straight through the slab, to its held back. So a structure in which the slab's atoms have moved far can count some of that gain as binding. The clean slab was relaxed in each semilocal method, also from one random shake, which found nothing lower by over 0.02 eV.", "method": {"r²SCAN+rVV10": "Plane-wave PAW in the DFT code, with a cutoff of 510 eV (the middle of a smooth one), 2 × 2 k-points centred on Γ, Gaussian smearing of 0.01 eV extrapolated to zero, and a dipole correction. Spin is collinear, with a free moment. Each site and saddle is converged to 0.03 eV/Å on DFT's own forces, and each saddle's DFT curvature along its path is negative or nearly zero, unless a doubt says otherwise. Forces had an SCF tolerance of 1e-6 eV an atom, which is looser than the default. Each energy had the default, and the program's search for lower electronic states.", "rev-vdW-DF2": "Converged in the same way in the same cell, with a cutoff of 510 eV. Its points began at r²SCAN+rVV10's, and it had no search of its own for other sites or paths.", "PBEsol": "Converged in the same way in the same cell, with a cutoff of 510 eV. Its points began at r²SCAN+rVV10's, and it had no search of its own for other sites or paths.", "HSE06+D3(BJ)": "Single points on r²SCAN+rVV10's structures, at 510 eV, with the search for lower electronic states. D3 has its published weights, under which its coefficients can jump along a path, so the barriers are HSE06's without it. Only each route's highest saddle was repeated.", "search": "The learned potential PET-MAD-S v1.6.0, corrected to this case's 24 r²SCAN+rVV10 points, proposed the structures. From 17 unlike places it found 2 sites and traced 3 paths between sites. Exchange with the surface's atoms isn't covered. Every energy here is DFT's, but which sites a saddle joins, and the stability of each point in other directions, rest on that corrected potential. Routes that stop at a minimum beneath the surface weren't sought.", "left_out": "The energies have no zero-point or thermal part, and no spin–orbit coupling. The cell is neutral, and the surface has no defects but those named."}, "known_errors": ["Against 87 measured barriers on flat faces, mostly of metals, r²SCAN+rVV10's median error is 26% (0.08 eV), more often too high than too low, which misses our mark of 20%. Between cases that share an adatom or a substrate and differ by over 0.1 eV, it has the right order in 169 of 186 pairs, with a mean error of 47% of the mean difference. The measurements have errors too, and those of different laboratories sometimes differ severalfold. Only 9 of them aren't on metals (Ge(001), Si(001), TiO2(110), graphene), and there the median error is 31% (0.09 eV), or 26% in PBEsol.", "Against 26 measured adsorption energies of metal atoms, nearly all on metals, r²SCAN+rVV10's median error is 26% (0.53 eV; always guessing the measured median gives 15%), and it binds too strongly in 21. That misses our mark of 10%.", "A harder search from other starts, begun on another potential, was made for 19 random cases of this sort (4 slower ones, on the less symmetric faces above all, had not ended, and may do worse). It changed 1 of 18 barriers by over 0.03 eV (+0.12 eV), and 3 more had a value in only one of the searches. Rearranged structures are only met by chance, and it met one over 0.1 eV below the usual search's lowest in 4 of those cases. In one its lowest site was 0.1 eV (3%) lower.", "Thicker or wider slabs of this sort weren't tried with an adatom."], "meanings": "An adsorption energy is from the clean slab and the free atom, and is negative where the atom binds. A barrier for hopping is the highest saddle on the lowest route that was found from the adatom's lowest site to a copy of it, less that site's energy. A structure counts as rearranged, and not as a site, if an atom of the slab has left its place, or if the adatom lies over 2 Å below where it would touch the slab from above (by covalent radii).", "energies_eV": {"barrier for hopping, in the easiest direction": {"r²SCAN+rVV10": 2.177, "rev-vdW-DF2": 2.003, "PBEsol": 2.266, "HSE06": 1.99}, "adsorption energy": {"r²SCAN+rVV10": -4.34, "rev-vdW-DF2": -4.049, "PBEsol": -4.519, "HSE06+D3(BJ)": -3.753}}, "agreement_between_methods": ["The barrier for hopping spans 0.276 eV among these 4 methods, or 13% of their mean size.", "The adsorption energy spans 0.766 eV among these 4 methods, or 18% of their mean size.", "They agree on the sign of each energy that more than one of them gives."], "rates_per_second": {"about": "At 25, 100, 250 and 400 °C, for crossing one copy of that saddle from the site that its barrier counts from, by transition-state theory with no tunnelling or recrossing. Every method takes r²SCAN+rVV10's prefactors, which treat the adatom alone, on a held slab, as a quantum harmonic oscillator. The prefactors haven't been checked against measurements, and an error of 0.1 eV in a barrier changes a rate 49-fold at 25 °C and 5.6-fold at 400 °C.", "hopping, in the easiest direction": {"prefactor": "8.6e12, 8.5e12, 8.4e12, 8.4e12 (from vibrations of 3.1, 3.5 and 5.1 THz at the site, and 1.4 and 5.0 THz across the saddle)", "r²SCAN+rVV10": "1.4e-24, 3.4e-17, 9.0e-9, 4.2e-4", "rev-vdW-DF2": "1.2e-21, 7.5e-15, 4.3e-7, 8.5e-3", "PBEsol": "4.3e-26, 2.1e-18, 1.3e-9, 9.1e-5", "HSE06": "2.0e-21, 1.1e-14, 5.7e-7, 1.1e-2", "fastest_over_slowest": "4.6e4, 5.3e3, 4.6e2, 1.2e2"}}, "routes_in_r²SCAN+rVV10": {"barrier for hopping, in the easiest direction": "Routes of this height span the whole plane. On the corrected potential one of them has 4 moves, of 3.0, 2.8, 3.0 and 0.5 Å, and advances by (6.6, -3.8) Å."}, "sites_and_saddles_in_r²SCAN+rVV10": {"lowest site": {"nearest_neighbours_A": "1 N at 2.19, 1 N at 2.34, 1 N at 2.44, 1 Si at 2.45, 1 Si at 2.46", "height_over_the_clean_slab's_outermost_atom_A": 0.21, "most_displaced_atom_of_the_slab": "Si, by 0.29 Å", "adatom's_Bader_charge_e": 0.11, "adatom's_Hirshfeld_moment_muB": 0.0, "highest_filled_and_lowest_empty_level_at_the_sampled_k_points_from_the_vacuum_eV": {"r²SCAN+rVV10": [-6.01, -3.95], "HSE06+D3(BJ)": [-6.57, -3.56]}, "atoms_around_the_adatom_A": "Pd 0.00 0.00 0.00; N 1.95 -0.89 -0.48; N -0.56 2.23 -0.45; N -2.05 -1.26 -0.44; Si 0.95 -2.20 -0.55; Si 1.08 2.14 -0.55; Si -2.96 0.06 -0.68; N 1.79 1.49 -1.98; Si 2.44 -0.12 -1.91; N -0.03 -2.44 -1.94; Si -1.74 -2.18 -1.86; Si -1.46 2.44 -1.87; N -2.58 1.10 -1.96; N 1.90 -0.95 -3.37; N 1.88 -3.68 -0.20; N -0.50 2.41 -3.36; N 1.87 3.73 -0.21"}, "saddle of the hop": {"energy_over_the_lowest_site_eV": 2.177, "nearest_neighbours_A": "1 N at 2.03, 1 Si at 2.80", "height_over_the_clean_slab's_outermost_atom_A": 0.95, "most_displaced_atom_of_the_slab": "Si, by 0.14 Å", "adatom's_Bader_charge_e": 0.15, "adatom's_Hirshfeld_moment_muB": 0.0, "highest_filled_and_lowest_empty_level_at_the_sampled_k_points_from_the_vacuum_eV": {"r²SCAN+rVV10": [-4.68, -3.81], "HSE06+D3(BJ)": [-5.09, -3.53]}, "adatom's_rough_share_of_the_motion_along_the_path": 0.88, "atoms_around_the_adatom_A": "Pd 0.00 0.00 0.00; N -1.50 -0.62 -1.22; Si -0.95 0.19 -2.62; N 0.77 0.36 -2.67; N 2.70 -1.01 -1.17; N 1.04 2.72 -1.15; Si 1.78 -1.03 -2.59; Si -2.29 -2.02 -1.39; Si 1.47 1.94 -2.59; N -1.60 1.80 -2.68; Si 0.28 -3.37 -1.33; N 0.70 -2.39 -2.67; Si -2.24 2.62 -1.33; N -1.43 -3.44 -0.94"}, "other site 1": {"energy_over_the_lowest_site_eV": 0.255, "nearest_neighbours_A": "1 N at 2.20, 1 N at 2.28, 1 Si at 2.28, 1 Si at 2.66", "height_over_the_clean_slab's_outermost_atom_A": 0.74, "most_displaced_atom_of_the_slab": "Si, by 0.32 Å", "adatom's_Bader_charge_e": -0.06, "adatom's_Hirshfeld_moment_muB": 0.0, "highest_filled_and_lowest_empty_level_at_the_sampled_k_points_from_the_vacuum_eV": {"r²SCAN+rVV10": [-5.62, -3.53]}, "atoms_around_the_adatom_A": "Pd 0.00 0.00 0.00; N 1.99 0.13 -0.94; N -2.00 0.56 -0.93; Si -0.29 -2.02 -1.02; Si 1.08 0.18 -2.43; N 0.04 -1.18 -2.53; N 0.10 1.62 -2.44; N -2.09 -2.21 -0.75; Si -1.61 1.41 -2.38; Si -2.90 -0.78 -1.19; N 0.37 -3.51 -0.97; Si 3.59 0.15 -1.19; Si 0.79 3.20 -2.38; N 0.33 3.99 -0.97"}}, "clean_surface": {"band_edges_on_a_Γ_centred_3x3_mesh_from_the_vacuum_eV": {"r²SCAN+rVV10": [-6.19, -3.34], "HSE06+D3(BJ)": [-6.75, -3.02]}, "the_same_at_the_k_points_of_the_adatom's_runs,_which_can_miss_the_edges": {"r²SCAN+rVV10": [-6.19, -3.35], "HSE06+D3(BJ)": [-6.75, -3.03]}}, "free_atom": {"moment_muB": {"r²SCAN+rVV10": 0.0, "rev-vdW-DF2": 0.0, "PBEsol": 0.0, "HSE06+D3(BJ)": 0.0}}, "run_times": ["r²SCAN+rVV10 relaxation of a clean slab (123 atoms): 97 s on 16 vCPUs (AMD EPYC).", "search for sites and paths on the learned potential PET-MAD-S v1.6.0 (124 atoms): 404 s on 16 vCPUs (Intel Xeon).", "r²SCAN+rVV10 single points that steer the search in the DFT code, 7 runs (124 atoms): 88 to 705 s each on 16 vCPUs (AMD EPYC, AMD EPYC 9755, Intel Xeon).", "search for sites and paths on the learned potential PET-MAD-S v1.6.0, corrected to the DFT points so far, 3 runs (124 atoms): 498 to 649 s each on 16 vCPUs (AMD EPYC, Intel Xeon).", "r²SCAN+rVV10 points that settle a minimum, and its search for lower states, in the DFT code, 2 runs (124 atoms): 285 to 424 s each on 16 vCPUs (AMD EPYC).", "r²SCAN+rVV10 points that settle a saddle, and its search for lower states, in the DFT code (124 atoms): 1,929 s on 16 vCPUs (Intel Xeon).", "r²SCAN+rVV10 single point of a clean slab, with the search for lower states, in the DFT code (123 atoms): 93 s on 16 vCPUs (AMD EPYC).", "r²SCAN+rVV10 states of a free atom in the DFT code (1 atoms): 108 s on 8 vCPUs (AMD EPYC).", "r²SCAN+rVV10 single point of a clean slab, for its band edges, in the DFT code (123 atoms): 9 s on one H200.", "r²SCAN+rVV10 single points for the adatom's vibrations in the DFT code, 2 runs (124 atoms): 150 to 166 s each on 16 vCPUs (Intel Xeon).", "rev-vdW-DF2 relaxation of a clean slab, 2 runs (123 atoms): 43 to 146 s each on 16 vCPUs (AMD EPYC).", "rev-vdW-DF2 single point of a clean slab, with the search for lower states, in the DFT code (123 atoms): 86 s on 16 vCPUs (AMD EPYC).", "rev-vdW-DF2 states of a free atom in the DFT code (1 atoms): 38 s on 8 vCPUs (AMD EPYC).", "rev-vdW-DF2 points that settle a minimum, and its search for lower states, in the DFT code, 2 runs (124 atoms): 169 to 201 s each on 16 vCPUs (AMD EPYC).", "rev-vdW-DF2 points that settle a saddle, and its search for lower states, in the DFT code (124 atoms): 287 s on 16 vCPUs (Intel Xeon).", "PBEsol relaxation of a clean slab, 2 runs (123 atoms): 29 to 96 s each on 16 vCPUs (AMD EPYC).", "PBEsol single point of a clean slab, with the search for lower states, in the DFT code (123 atoms): 79 s on 16 vCPUs (AMD EPYC).", "PBEsol states of a free atom in the DFT code (1 atoms): 21 s on 8 vCPUs (AMD EPYC).", "PBEsol points that settle a minimum, and its search for lower states, in the DFT code, 2 runs (124 atoms): 115 to 158 s each on 16 vCPUs (AMD EPYC, Intel Xeon).", "PBEsol points that settle a saddle, and its search for lower states, in the DFT code (124 atoms): 370 s on 16 vCPUs (Intel Xeon).", "HSE06+D3(BJ) single point of a clean slab, with the search for lower states, in the DFT code (123 atoms): 34 s on one H100.", "HSE06+D3(BJ) states of a free atom in the DFT code (1 atoms): 50 s on 8 vCPUs (Intel Xeon).", "HSE06+D3(BJ) single point of a clean slab, for its band edges, in the DFT code (123 atoms): 9 s on one H100.", "HSE06+D3(BJ) single points, with the search for lower states, in the DFT code (124 atoms): 59 s on one H100."]}